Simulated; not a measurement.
{"formula": "KLi6TaO6", "space_group": "R-3m", "property": "electronic permittivity and Born charges", "method": {"name": "HSE06 perturbation theory, with the ions held, on the structure from r²SCAN", "program": "dft", "known_error": "In our tests of HSE06 on 19 crystals without moments, the electronic permittivity was typically 2% from the measured one, and at worst 35% too low."}, "notes": ["The indices and the reflectance, at normal incidence, hold well below the gap and above the vibrations, and the polarisability is by Clausius and Mossotti's relation. A single permittivity is a mean over directions, and the single index and the reflectance follow from the mean electronic permittivity. The principal indices are listed lowest first, and the birefringence is their spread.", "Tensors have x along a and y in the plane of a and b, and a Born tensor is that of the atom at its site's listed position, with a row for each direction of the field.", "The structure's stability wasn't tested in HSE06.", "The values leave out spin–orbit coupling.", "The remaining notes are on the crystal's structure and ground state.", "In a wide-gap oxide of Ti, V, Nb, Ta, Mo or W, the gap in r²SCAN is typically 0 to 15% below the measured edge of absorption, by our tests."], "values": {"electronic_permittivity": 3.09, "refractive_index": 1.76, "principal_refractive_indices": [1.74, 1.767, 1.767], "birefringence": 0.027, "reflectance_below_the_gap": 0.076, "electronic_polarisability_Å3_per_formula_unit": 13.6, "electronic_permittivity_tensor": [[3.12, 0, 0], [0, 3.12, 0], [0, 0, 3.03]], "born_charges_e": [{"site": "K", "mean": 1.27, "tensor": [[1.21, 0, 0], [0, 1.21, 0], [0, 0, 1.4]]}, {"site": "Li", "mean": 0.99, "tensor": [[1.15, 0, 0], [0, 0.83, 0.26], [0, 0.15, 0.97]]}, {"site": "Ta", "mean": 5.59, "tensor": [[5.79, 0, 0], [0, 5.79, 0], [0, 0, 5.17]]}, {"site": "O", "mean": -2.13, "tensor": [[-2.43, 0.47, -0.73], [0.47, -1.89, 0.42], [-0.77, 0.45, -2.07]]}]}, "structure": {"cell": {"a": 8.191, "c": 7.188}, "sites": [["K", "3a", 0, 0, 0], ["Li", "18g", 0.3441, 0, 0.5], ["Ta", "3b", 0, 0, 0.5], ["O", "18h", 0.1187, 0.8813, 0.6531]], "relaxed_in": "r²SCAN", "starting_structure": "a calculated one from the Materials Project"}, "ground_state": {"method": "r²SCAN", "program": "dft", "energy_above_hull_meV_per_atom": 0, "magnetic_order": "none"}, "run_times": {"this_property": ["HSE06 single point (14 atoms, 3×3×3 k-mesh): 7 s on 16 vCPUs (AMD EPYC).", "HSE06 DFPT permittivity and Born charges with their ground state (14 atoms, 3×3×3 k-mesh, further k-points of its own for the field's response): 26 s on 16 vCPUs (AMD EPYC).", "Together these used 8.8 vCPU-minutes."]}}